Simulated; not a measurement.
{"formula": "La2Cu2Si", "space_group": "Cmmm", "property": "orbital make-up of the electronic states", "method": {"name": "r²SCAN, with Löwdin's projections of the states", "program": "our DFT code", "known_error": "In our tests on 61 crystals, our DFT code and VASP agreed within 0.05 eV on a centre and 1 point on a share nine times in ten, but another choice of orbitals often changes a share by 10 to 60% of itself, and typically moves a centre by 0.1 eV, or by 0.3 for an early metal's d and 0.7 for a metal's p."}, "notes": ["Our DFT code projects the states on free atoms' orbitals, made orthogonal by Löwdin's method, and our own script averages over energy, so counts and shares are approximate.", "A shell's centre is the mean energy of the middle 80% of its filled states, over all its element's atoms, and its marks are the means around their 10% and 90% points. Its count includes its share of the bonds, so a formally empty shell has one too.", "Energies are from the Fermi level, and states are counted down to −12 eV, or −17 for La 5d and Si 3p. A shell may have gaps between its marks, so its centre is a mean and needn't be a level. Weight in a distant band can pull a mark far out, and the centre too.", "Densities of states are of both spins, and are converged to about 5%, except beside narrow peaks and in dips. Those at the Fermi level are averaged over about 0.1 eV, so beside a steep edge they take in its tail.", "The rest of the states lies in shells that aren't named, such as most elements' outer s, or in no orbital, as between the atoms. Most metals' empty p shells aren't projected on, so their neighbours' counts and shares take in part of that weight.", "The d shell of La is wide enough to take in part of the neighbours' states, so its weight in the filled states and at the Fermi level can be too high.", "The f shell of La is empty in the free atom, so its count is mixed in from other states, and its weight in the filled states and at the Fermi level depends much on the projection."], "structure": {"cell": {"a": 4.14, "b": 13.324, "c": 3.997}, "sites": [["La", "4i", 0, 0.1158, 0], ["Cu", "4j", 0, 0.3026, 0.5], ["Si", "2c", 0.5, 0, 0.5]], "relaxed_in": "r²SCAN", "starting_structure": "a guess, made by putting other elements into a known structure and scaling its cell"}, "values": {"filled_shells": {"La 5d": {"electrons_per_atom": 2.3, "centre_eV": -2.22, "lower_mark_eV": -5.7, "upper_mark_eV": -0.3}, "La 4f": {"electrons_per_atom": 0.2, "centre_eV": -1.43, "lower_mark_eV": -3.8, "upper_mark_eV": -0.2}, "Cu 3d": {"electrons_per_atom": 9.7, "centre_eV": -3.2, "lower_mark_eV": -3.8, "upper_mark_eV": -2.4}, "Si 3p": {"electrons_per_atom": 3.0, "centre_eV": -1.83, "lower_mark_eV": -3.9, "upper_mark_eV": -0.4}}, "states_at_the_fermi_level_per_eV_per_atom": 0.6, "mean_states_per_eV_per_atom_in_ranges_from_the_fermi_level": {"−1.5 to 0 eV": 0.62, "−0.3 to 0 eV": 0.61, "0 to 0.3 eV": 0.63, "0 to 1.5 eV": 0.7}, "shares_at_the_fermi_level_percent": {"La 5d": 54, "Si 3p": 15, "La 4f": 6, "Cu 3d": 6, "the rest": 19}, "states_at_the_fermi_level_per_eV_per_atom_of_its_element": {"La 5d": 0.81, "La 4f": 0.088, "Cu 3d": 0.084, "Si 3p": 0.45}}, "ground_state": {"method": "r²SCAN", "program": "our DFT code", "energy_above_hull_meV_per_atom": 103, "magnetic_order": "none"}, "notes_on_the_results": {"notes": ["Within 1.5 eV of the Fermi level the density of states, per eV and atom and averaged over about 0.1 eV, is highest (0.88) at +0.45 eV. Within 1.5 eV of the Fermi level it is lowest (0.50) at −1.25 eV.", "The remaining notes are on the crystal's structure and ground state.", "Another structure of this formula, one from Alexandria in space group C2/m, lies 42 meV per atom below the crystal."]}, "run_times": {"this_property": ["Our DFT code, r²SCAN single point with density of states (5 atoms, 9×9×9 k-mesh, 17×17×17 k-mesh for the density of states): 18 s on 16 vCPUs (AMD EPYC)."]}}